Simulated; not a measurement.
{"formula": "Ca7V3N9", "space_group": "P2_1/m", "property": "orbital make-up of the electronic states", "method": {"name": "r²SCAN, with Löwdin's projections of the states", "program": "our DFT code", "known_error": "In our tests on 61 crystals, our DFT code and VASP agreed within 0.05 eV on a centre and 1 point on a share nine times in ten, but another choice of orbitals often changes a share by 10 to 60% of itself, and typically moves a centre by 0.1 eV, or by 0.3 for an early metal's d and 0.7 for a metal's p."}, "notes": ["Our DFT code projects the states on free atoms' orbitals, made orthogonal by Löwdin's method, and our own script averages over energy, so counts and shares are approximate.", "A shell's centre is the mean energy of the middle 80% of its filled states, over all its element's atoms, and its marks are the means around their 10% and 90% points. Its count includes its share of the bonds, so a formally empty shell has one too.", "What a shell has below the lowest energy that is counted, as in the 2s bands of N, O and F, is left out, so its count can be short.", "Energies are from the valence-band top, and states are counted down to −12 eV. A shell may have gaps between its marks, so its centre is a mean and needn't be a level. Weight in a distant band can pull a mark far out, and the centre too.", "The shares of the highest filled and the lowest empty state are means over any states that are degenerate with them. Those within 0.3 eV can differ, since a flatter band nearby can outweigh that state.", "The rest of the states lies in shells that aren't named, such as most elements' outer s, or in no orbital, as between the atoms. Most metals' empty p shells aren't projected on, so their neighbours' counts and shares take in part of that weight.", "The empty d shell of Ca is projected on for the shares, and not for the counts.", "The d shell of Ca is wide enough to take in part of the neighbours' states, so its weight in the filled states can be too high."], "caution": "The crystal's structure or ground state is in some doubt; see the notes after the results.", "values": {"filled_shells": {"V 3d": {"electrons_per_atom": 3.3, "centre_eV": -3.77, "lower_mark_eV": -5.0, "upper_mark_eV": -0.7}, "N 2p": {"electrons_per_atom": 4.5, "centre_eV": -3.54, "lower_mark_eV": -4.8, "upper_mark_eV": -2.2}}, "shares_within_0.3_eV_of_the_valence_band_top_percent": {"V 3d": 72, "Ca 3d": 13, "N 2p": 10, "the rest": 5}, "shares_within_0.3_eV_of_the_conduction_band_bottom_percent": {"V 3d": 51, "Ca 3d": 28, "N 2p": 15, "the rest": 6}, "shares_of_the_highest_filled_state_percent": {"V 3d": 71, "N 2p": 13, "Ca 3d": 11, "the rest": 5}, "shares_of_the_lowest_empty_state_percent": {"V 3d": 43, "Ca 3d": 38, "N 2p": 13, "the rest": 6}}, "structure": {"cell": {"a": 6.035, "b": 9.939, "c": 8.953, "beta": 91.46}, "sites": [["Ca", "2e", 0.0897, 0.25, 0.2059], ["Ca", "4f", 0.0693, 0.5836, 0.1698], ["Ca", "4f", 0.2476, 0.0807, 0.5116], ["Ca", "4f", 0.4221, 0.5678, 0.8378], ["V", "2e", 0.3271, 0.25, 0.9358], ["V", "2e", 0.546, 0.25, 0.72], ["V", "2e", 0.7192, 0.25, 0.4297], ["N", "2e", 0.2237, 0.25, 0.7307], ["N", "2e", 0.4595, 0.25, 0.3367], ["N", "2e", 0.6463, 0.25, 0.9307], ["N", "4f", 0.1249, 0.6076, 0.6529], ["N", "4f", 0.2321, 0.0955, 0.0214], ["N", "4f", 0.3649, 0.6048, 0.3752]], "relaxed_in": "r²SCAN", "starting_structure": "a calculated one from the Materials Project"}, "ground_state": {"method": "r²SCAN", "program": "our DFT code", "energy_above_hull_meV_per_atom": 28, "magnetic_order": "none"}, "notes_on_the_results": {"notes": ["The remaining notes are on the crystal's structure and ground state.", "In r²SCAN, a gap as narrow as this crystal's is often half the real one, or less."]}, "run_times": {"this_property": ["Our DFT code, r²SCAN single point with density of states, 2 runs (38 atoms, 60 k-points, 378-point k-mesh for the density of states): 2.1 to 2.3 min each on 16 vCPUs (AMD EPYC).", "Of these, the runs added for the analysis of the shells (methods run: r²SCAN) used 34 vCPU-minutes.", "Of these, the runs added for the analysis of the band edges (methods run: r²SCAN) used 37 vCPU-minutes.", "A calculation may also rest on runs that weren't added for it."]}}